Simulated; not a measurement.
{"formula": "La2TaIr3", "space_group": "R-3m", "property": "Mössbauer parameters", "of": {"nucleus": "193Ir"}, "method": {"name": "r²SCAN", "program": "dft", "known_error": "These runs use's own PAW data, which differ from the ground state's."}, "notes": ["Spin–orbit coupling is left out, which can move the gradients at and beside Ta and Ir. In our tests it moved some heavy elements' by next to nothing, and Bi's in Bi₂Se₃ by over half."], "values": {"sites": {"Ir": {"isomer_shift_mm_per_s": 1.25, "quadrupole_splitting_mm_per_s": 2.92, "Vzz_1e21_V_per_m2": 18.6, "asymmetry": 0.33, "Vzz_axis": "along c"}}}, "structure": {"cell": {"a": 5.835, "c": 12.295}, "sites": [["La", "6c", 0, 0, 0.3744], ["Ta", "3a", 0, 0, 0], ["Ir", "9d", 0.5, 0, 0.5]], "relaxed_in": "r²SCAN", "starting_structure": "a guess, made by putting other elements into another crystal's structure, and relaxing or resizing it with learned potentials"}, "ground_state": {"method": "r²SCAN", "program": "dft", "energy_above_hull_meV_per_atom": 0, "magnetic_order": "none"}, "notes_on_the_results": {"notes": ["The parameters are for atoms at rest. Velocities are for the γ ray of 73 keV. The splitting has the sign of eQVzz, for the ground level's tabulated quadrupole moment Q of +751 mb (Stone, IAEA, INDC(NDS)-0833, 2021).", "By Löwdin's projections in the DFT code, Ir's d orbitals hold 7.97 electrons, and dxy + dx²−y² − (dxz + dyz)/2 − dz² is −0.05, with z along the axis of Vzz. These counts move charge from anions to cations, so they compare only between sites with like neighbours, and to about 0.03 electron. A positive imbalance makes Vzz more positive, but uneven p orbitals, which aren't counted, often outweigh it.", "The isomer shift is against Ir metal, from the density at the nucleus by a straight line that is fitted to the measured shifts of 7 sites. So few sites make the known error itself unsure, and five of them are complex ions, which we calculated in salts of our own choice."]}, "run_times": {"this_property": ["r²SCAN single point with electric field gradients (6 atoms, 3,872 k-points): 92 s on 4 vCPUs (Intel Xeon).", "r²SCAN single point with electric field gradients on a coarser k-mesh as a check (6 atoms, 12×12×12 k-mesh): 55 s on 4 vCPUs (Intel Xeon).", "r²SCAN single point (6 atoms, 784 k-points): 18 s on 4 vCPUs (AMD EPYC).", "Together these used 11 vCPU-minutes."]}}